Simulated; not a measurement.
{"formula": "BiCr(SeO3)3", "space_group": "P2_12_12_1", "property": "Bader charges", "method": {"name": "r²SCAN+U (U = 1 eV on Cr), with Bader's analysis of the density", "program": "our DFT code", "known_error": "In our tests on over 100 crystals, our DFT code's and VASP's mean charges of an element differed by 0.01 e in the median, and by about 0.3 e at most, in perchlorates, where our DFT code's match a calculation with all the electrons."}, "notes": ["Sites are numbered by element in the order of the structure's list, and are given only where an element's atoms differ by 0.05 e or more.", "A Bader charge is not an oxidation state: in a salt it's usually smaller, and in an alloy it also counts how the atoms share the space.", "Our own script averages the atoms' charges, and gives any maximum of the density on a bond between two like atoms of a non-metal or metalloid to those atoms.", "The values leave out spin–orbit coupling.", "The remaining notes are on the crystal's structure and ground state.", "In our tests on oxides, the gap in r²SCAN with a U missed measured ones by 0.5 eV on average, and was about as often too wide as too narrow.", "With spin–orbit coupling a gap in r²SCAN+U is usually too narrow, so it needn't be nearer the real one than the gap without.", "r²SCAN+U can choose the wrong magnetic order, or give one to a crystal that really has none."], "caution": "The crystal's structure or ground state is in some doubt; see the notes after the results.", "structure": {"cell": {"a": 7.537, "b": 8.677, "c": 12.748}, "sites": [["Bi", "4a", 0.2163, 0.2074, 0.4701], ["Cr", "4a", 0.2477, 0.775, 0.6719], ["Se", "4a", 0.0671, 0.4482, 0.6785], ["Se", "4a", 0.0741, 0.9019, 0.2238], ["Se", "4a", 0.0906, 0.4033, 0.956], ["O", "4a", 0.0373, 0.6407, 0.6724], ["O", "4a", 0.0428, 0.396, 0.5477], ["O", "4a", 0.0521, 0.0776, 0.1672], ["O", "4a", 0.0845, 0.6028, 0.9538], ["O", "4a", 0.1219, 0.3769, 0.0858], ["O", "4a", 0.1349, 0.8857, 0.5525], ["O", "4a", 0.1418, 0.3392, 0.2936], ["O", "4a", 0.1455, 0.9019, 0.7858], ["O", "4a", 0.171, 0.7903, 0.1292]], "relaxed_in": "r²SCAN+U (U = 1 eV on Cr)", "starting_structure": "a guess, made by putting other elements into another crystal's structure, and relaxing or resizing it with learned potentials"}, "values": {"mean_charges_e": {"Bi": 2.09, "Cr": 1.94, "Se": 2.1, "O": -1.15}, "charges_of_unlike_sites_e": {"O1": -1.13, "O2": -1.14, "O3": -1.12, "O4": -1.16, "O5": -1.15, "O6": -1.13, "O7": -1.15, "O8": -1.17, "O9": -1.18}, "mean_basin_volumes_Å3": {"Bi": 18.7, "Cr": 7.7, "Se": 16.2, "O": 14.8}}, "ground_state": {"method": "r²SCAN+U", "program": "our DFT code", "energy_above_hull_meV_per_atom": 0, "magnetic_order": "antiferromagnetic", "kind_of_order_is_decided_in_this_method": false}, "notes_on_the_results": {"notes": ["The remaining notes are on the crystal's structure and ground state.", "The magnetic order is undecided, since the lowest states are too close to rank with confidence.", "The gap depends on the order: in r²SCAN+U and on the same k-points, another state, with a net moment of 3.0 μB per formula unit, has a gap that is 0.23 eV narrower.", "The ground state's band edges weren't searched for again with spin–orbit coupling, so its gap with that may be too wide."]}, "run_times": {"this_property": ["Our DFT code, r²SCAN+U single point with Bader charges (56 atoms, 48 k-points, spin-polarised): 5.7 min on 16 vCPUs (Intel Xeon)."]}}